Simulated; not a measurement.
{"formula": "Fr4Pd(PO4)2", "space_group": "P-1", "property": "relaxed structure and formation energy", "method": {"name": "r²SCAN", "program": "dft", "known_error": "On oxides and halides in our tests, it missed measured formation enthalpies by 0.07 eV per atom and volumes by 1% on average."}, "notes": ["The values with spin–orbit coupling rest on a further run, with no atom moved. All the others leave it out.", "The hull is built from a list of measured and predicted phases of these elements, in the same method. Most of those were relaxed by a learned potential and then loosely by DFT, which in a few left the potential's cell as it was.", "A label such as Fr1 counts that element's sites, in the structure's order.", "Nearly all the compounds of Fr from which the hull is built are copies of like elements' compounds, so a missing competing phase is likelier than usual.", "Francium has no stable isotope, so this crystal is radioactive.", "In our tests on compounds of Rh, Ir, Pd, Pt or Au with oxygen or a halogen, the gap in r²SCAN was typically 30 to 50% narrower than HSE06's, which may itself be too wide."], "caution": "Some of these results are doubtful; see the notes after them.", "values": {"formation_energy_eV_per_atom": -2.132, "energy_above_hull_meV_per_atom": 0, "band_gap_eV": 2.4, "gap_is_direct": true, "least_direct_gap_eV": 2.4, "density_g_per_cm3": 5.87, "volume_Å3_per_atom": 22.42, "magnetic_order": "none", "formation_energy_with_spin_orbit_eV_per_atom": -2.134, "band_gap_with_spin_orbit_eV": 2.39, "least_direct_gap_with_spin_orbit_eV": 2.39, "dimensions_of_bonding": 3, "is_polar": false, "nearest_neighbours_Å": {"P–O": 1.52, "Pd–O": 2.03, "Fr–O": 3.1}, "neighbours": {"Fr1": "8 O at 3.10 to 3.49 Å", "Fr2": "7 O at 3.11 to 3.48 Å", "Pd": "4 O (2 at 2.03 and 2 at 2.05 Å) [PdO₄ square, angles 73 to 107°]", "P": "4 O (2 at 1.52, 1 at 1.59 and 1 at 1.60 Å)", "O1": "1 P at 1.59 Å, 1 Pd at 2.05 Å (P–O–Pd 94°) and 3 Fr (1 at 3.32, 1 at 3.34 and 1 at 3.48 Å)", "O2 and O4": "1 P at 1.52 Å and 4 Fr at 3.10 to 3.39 Å", "O3": "1 P at 1.60 Å, 1 Pd at 2.03 Å (P–O–Pd 94°) and 4 Fr at 3.23 to 3.49 Å"}, "shortest_distances_of_other_pairs_Å": {"Fr–P": 3.55, "Fr–Pd": 3.81}, "lowest_mixture_of_other_formulas": [{"formula": "Fr4P2O7", "space_group": "P6_3/mmc", "share_of_atoms": 0.867, "formation_energy_eV_per_atom": -2.352, "structure_is_by_analogy": true}, {"formula": "PdO", "space_group": "P4_2/mmc", "share_of_atoms": 0.133, "formation_energy_eV_per_atom": -0.586, "structure_is_from": "the Materials Project"}], "energy_above_that_mixture_meV_per_atom": -15}, "structure": {"cell": {"a": 6.466, "b": 7.363, "c": 7.834, "alpha": 81.34, "beta": 71.22, "gamma": 72.56}, "sites": [["Fr", "2i", 0.2932, 0.7733, 0.5094], ["Fr", "2i", 0.3247, 0.2991, 0.1107], ["Pd", "1a", 0, 0, 0], ["P", "2i", 0.1324, 0.2436, 0.724], ["O", "2i", 0.1157, 0.7674, 0.1579], ["O", "2i", 0.1736, 0.2145, 0.5271], ["O", "2i", 0.2767, 0.0614, 0.8136], ["O", "2i", 0.183, 0.4224, 0.7539]], "relaxed_in": "r²SCAN", "before_relaxation": {"source": "a guess, made by putting other elements into another crystal's structure, with its cell estimated from like compounds, by learned potentials and a fit to DFT's volumes", "space_group": "P-1", "cell": {"a": 6.298, "b": 6.739, "c": 8.182, "alpha": 85.12, "beta": 76.62, "gamma": 81.95}, "sites": [["Fr", "2i", 0.2604, 0.7594, 0.5022], ["Fr", "2i", 0.3428, 0.3079, 0.1488], ["Pd", "1a", 0, 0, 0], ["P", "2i", 0.1916, 0.2448, 0.7399], ["O", "2i", 0.0625, 0.7479, 0.1586], ["O", "2i", 0.2123, 0.2304, 0.5475], ["O", "2i", 0.2913, 0.0341, 0.8221], ["O", "2i", 0.3049, 0.4203, 0.7783]]}}, "notes_on_the_results": {"notes": ["DFT reaches this structure both by itself and after a learned potential has taken the relaxation's first steps. No distortion of lower symmetry was looked for, except any that an order of spins or orbitals brings, so the crystal may be unstable against one.", "The crystal's relaxation moved far from the starting structure.", "Through its 4 O, Pd shares edges with 2 P. Through its 4 O, P shares an edge with 1 Pd. That count leaves out Fr.", "The formation energy is relative to bcc Fr (a calculated form, as the solid has never been made), fcc Pd (ferromagnetic in r²SCAN, unlike the real metal; the moments lower that metal by about 10 meV per Pd atom), black P (measured enthalpies usually start from red P or else from white P, which lies higher) and O₂ molecules.", "Another structure of this formula, one built by analogy with a form of Cs₄PdP₂O₈, in space group P-1 too, lies 5 meV per atom above the crystal, which counts as a tie, and its volume is about 2% smaller.", "No moments survive from a start with parallel spins.", "The band gap is direct, at the zone-boundary point k = (0, 0.5, 0.5). The valence bands are as high at the zone-boundary point k = (0.5, 0.5, 0.5), to within 0.01 eV. Here k is in the reciprocal axes of the conventional cell."]}, "run_times": {"relaxation_and_ground_state": ["The learned potential PET-MAD, first guess at the structure, which DFT may not use (15 atoms): 12 s on 4 vCPUs (AMD EPYC).", "r²SCAN single point, 3 runs (15 atoms): from 13 s (32 k-points, spin-polarised) to 31 s (120 k-points) on 16 vCPUs, summing to 65 s.", "r²SCAN single point (15 atoms, 3×3×3 k-mesh): 26 s on 4 vCPUs (Intel Xeon).", "r²SCAN relaxation, 4 runs (15 atoms): from 27 s (36 k-points, 2 steps) to 2.9 min (32 k-points, 25 steps) on 16 vCPUs (Intel Xeon), summing to 5.2 min.", "r²SCAN single point with band energies, 2 runs (15 atoms, 36 k-points): 11 s (bands at 60 k-points) and 37 s (bands at 145 k-points) on 16 vCPUs.", "r²SCAN single point with band energies (15 atoms, 36 k-points, bands at 15 k-points): 72 s on 4 vCPUs (Intel Xeon).", "r²SCAN+SOC single point with band energies (15 atoms, 3×3×3 k-mesh, bands at 14 k-points): 71 s on 16 vCPUs (Intel Xeon).", "Together these used 2.3 vCPU-hours."]}}